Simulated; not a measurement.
{"material": "amorphous Al₀.₆Si₀.₄O₁.₇ on InGaP₂", "family": "amorphous insulators on silicon, germanium and other cubic channels", "design": {"channel": "InGaP2", "host": "Al", "guest": "Si", "share": 0.4, "nitrogen": 0}, "what": "one periodic stack of amorphous Al₀.₆Si₀.₄O₁.₇ and InGaP₂(001), with two interfaces", "formula": "Al34Ga24In24O109P40Si23", "method": "A stack is periodic, with two abrupt interfaces on InGaP₂(001), and has no native oxide, interlayer, hydrogen or fixed charge. Both of the channel's faces end in Ga and In. The insulator has just enough extra anions to take the electrons of the faces' cut bonds. The channel is an unstrained, ordered cell of eight atoms, and not a random alloy. The insulator was melted and quenched between the faces by the learned potential PET-MAD, with every mass set to 25 u, under restraints that keep the channel whole, its back bonds free of anions, the anions apart and the film unpolarised. Then r²SCAN relaxed it for up to about eight steps at one k-point, with the channel's inner planes held, and lined up the two sides by the potentials at their atoms. The insulator's edges are medians over 6 cells of the glass alone, which PET-MAD quenched and r²SCAN relaxed. They are from PBE0 with 1/ε∞ of exact exchange, in one snapshot of PET-MAD's zero-point and 300 K vibrations. The channel's edges are HSE06's at r²SCAN's lattice, with the valence edge raised as spin–orbit coupling raises r²SCAN's. The code is our DFT code, but for the channel's lattice and spin–orbit shift and the glass's ε∞, which are VASP's.", "check_against_measurements": {"summary": "This method failed its check, against internal photoemission from one group on 12 channels and photoemission from seven groups on silicon. Between channels, a change in the insulator's conduction edge over the channel's valence edge was 0.68 eV off (root mean square), where 0.5 was allowed and predicting no change gives 0.70. A change of insulator was 0.69 eV off for electrons, against 0.64, and 0.87 for holes, against 0.92. Without silica, both were about twice as far off as predicting no change. Against internal photoemission, the conduction edges of insulators other than silica lay 0.5 eV too low on silicon, on average, and 0.5 eV too high on germanium. Barriers for holes were 0.7 eV too high on average, and Al₂O₃'s and HfO₂'s on silicon 0.9 to 2.3 eV too high. Nine of the alloy channels weren't compared, SiGe among them. The channel's gap, which the barrier for electrons subtracts, is unchecked, as are the density, the permittivity and the bonds.", "properties": {}}, "caveats": ["The potential feels no long-range field, and it sets where the ions near the interface end up, and so the interface's dipole. Melting eight pairs again in r²SCAN moved their mean barriers by up to 0.7 eV, and the standard errors leave that out.", "A stack has a gap if r²SCAN gives it over 0.3 eV at its one k-point. The others are averaged in, and the mean is unsound if they are the majority.", "By our own rule, a cell is partly crystallised if its cations' strongest Bragg peak is over half a perfect crystal's. Glassy ones have 0.15 to 0.4 of it, and some lie between.", "The hybrid's gaps of these glasses can miss those of real films by about 2 eV either way. Silica's is 9.9 eV against a measured 8.9 (Afanas'ev and Stesmans, 2000)."], "this_stack": {"electron_barrier_ev": 2.946, "hole_barrier_ev": 3.448, "r2scan_gap_at_one_k_point_ev": 1.984}, "mean_of_all_stacks": {"electron_barrier_ev": 2.999, "hole_barrier_ev": 3.4, "percent_with_a_gap": 100.0}, "partly_crystallised": false, "strongest_bragg_peak_of_the_cations": 0.201, "mean_atom_of_the_channel_faces": {"bonds_to_insulator_anions": 2.312, "bonds_to_insulator_cations": 0.438, "bonds_along_the_face": 0.0, "share_with_under_four_bonds": 0.0}, "largest_force_left_ev_angstrom": 0.059, "quench_ps": 13.8, "structure_from_learned_potential": {"lattice_angstrom": [[11.355, 0.0, 0.0], [0.0, 11.355, 0.0], [0.0, 0.0, 33.613]], "sites_fractional": [["Ga", 0.0024, 0.9922, 0.415], ["In", 0.2437, 0.222, 0.4301], ["Ga", 0.0042, 0.4324, 0.4457], ["In", 0.2685, 0.7772, 0.4351], ["Ga", 0.4981, 0.9834, 0.4138], ["In", 0.7244, 0.2183, 0.4148], ["Ga", 0.5369, 0.5416, 0.4187], ["In", 0.7818, 0.7658, 0.4172], ["P", 0.1197, 0.3717, 0.3884], ["P", 0.3825, 0.1254, 0.38], ["P", 0.125, 0.8638, 0.3813], ["P", 0.3923, 0.6485, 0.3827], ["P", 0.6183, 0.3819, 0.3794], ["P", 0.8873, 0.124, 0.3772], ["P", 0.6218, 0.8648, 0.3767], ["P", 0.9088, 0.6185, 0.3834], ["Ga", 0.0038, 0.2564, 0.3392], ["In", 0.2477, 0.9985, 0.3381], ["Ga", 0.0027, 0.7456, 0.3387], ["In", 0.255, 0.5075, 0.3433], ["Ga", 0.499, 0.2554, 0.3382], ["In", 0.75, 0.999, 0.3358], ["Ga", 0.5007, 0.7497, 0.3356], ["In", 0.7613, 0.5096, 0.3395], ["P", 0.1144, 0.125, 0.2956], ["P", 0.3856, 0.375, 0.2956], ["P", 0.1144, 0.625, 0.2956], ["P", 0.3856, 0.875, 0.2956], ["P", 0.6144, 0.125, 0.2956], ["P", 0.8856, 0.375, 0.2956], ["P", 0.6144, 0.625, 0.2956], ["P", 0.8856, 0.875, 0.2956], ["Ga", 0.0, 0.0, 0.2534], ["In", 0.25, 0.25, 0.2534], ["Ga", 0.0, 0.5, 0.2534], ["In", 0.25, 0.75, 0.2534], ["Ga", 0.5, 0.0, 0.2534], ["In", 0.75, 0.25, 0.2534], ["Ga", 0.5, 0.5, 0.2534], ["In", 0.75, 0.75, 0.2534], ["P", 0.1144, 0.375, 0.2111], ["P", 0.3856, 0.125, 0.2111], ["P", 0.1144, 0.875, 0.2111], ["P", 0.3856, 0.625, 0.2111], ["P", 0.6144, 0.375, 0.2111], ["P", 0.8856, 0.125, 0.2111], ["P", 0.6144, 0.875, 0.2111], ["P", 0.8856, 0.625, 0.2111], ["Ga", 0.0, 0.25, 0.1689], ["In", 0.25, 0.0, 0.1689], ["Ga", 0.0, 0.75, 0.1689], ["In", 0.25, 0.5, 0.1689], ["Ga", 0.5, 0.25, 0.1689], ["In", 0.75, 0.0, 0.1689], ["Ga", 0.5, 0.75, 0.1689], ["In", 0.75, 0.5, 0.1689], ["P", 0.1144, 0.125, 0.1267], ["P", 0.3856, 0.375, 0.1267], ["P", 0.1144, 0.625, 0.1267], ["P", 0.3856, 0.875, 0.1267], ["P", 0.6144, 0.125, 0.1267], ["P", 0.8856, 0.375, 0.1267], ["P", 0.6144, 0.625, 0.1267], ["P", 0.8856, 0.875, 0.1267], ["Ga", 0.0028, 0.9946, 0.0867], ["In", 0.2553, 0.2492, 0.0828], ["Ga", 0.9995, 0.5004, 0.0861], ["In", 0.2519, 0.7504, 0.0842], ["Ga", 0.4988, 0.0035, 0.0847], ["In", 0.7479, 0.2532, 0.0855], ["Ga", 0.495, 0.5039, 0.0846], ["In", 0.7479, 0.757, 0.0856], ["P", 0.1169, 0.3842, 0.0434], ["P", 0.3973, 0.1275, 0.0388], ["P", 0.1181, 0.8794, 0.0428], ["P", 0.385, 0.6302, 0.04], ["P", 0.6137, 0.3814, 0.0453], ["P", 0.8822, 0.1149, 0.0476], ["P", 0.6185, 0.8866, 0.0425], ["P", 0.8872, 0.6297, 0.0459], ["Ga", 0.0113, 0.2343, 0.0134], ["In", 0.2452, 0.013, 0.0007], ["Ga", 0.0178, 0.7367, 0.006], ["In", 0.2503, 0.5015, 0.9968], ["Ga", 0.5085, 0.2659, 0.9969], ["In", 0.7392, 0.026, 0.9986], ["Ga", 0.5153, 0.7507, 0.0023], ["In", 0.7265, 0.5326, 0.0081], ["O", 0.0857, 0.4592, 0.4971], ["O", 0.4679, 0.2403, 0.9401], ["O", 0.2401, 0.0548, 0.6848], ["Al", 0.0311, 0.1578, 0.4845], ["O", 0.8856, 0.9047, 0.4456], ["Al", 0.583, 0.5766, 0.6305], ["O", 0.6864, 0.9576, 0.7078], ["O", 0.4703, 0.4021, 0.5282], ["O", 0.5894, 0.7649, 0.8975], ["Al", 0.8955, 0.8862, 0.9254], ["Al", 0.1806, 0.3425, 0.5219], ["O", 0.8937, 0.3278, 0.6934], ["O", 0.4782, 0.8495, 0.9596], ["Al", 0.3561, 0.9605, 0.6808], ["O", 0.4849, 0.287, 0.4573], ["Al", 0.7874, 0.2257, 0.7182], ["O", 0.0807, 0.0331, 0.7659], ["O", 0.6629, 0.3461, 0.5692], ["O", 0.6106, 0.0796, 0.4368], ["O", 0.1761, 0.6333, 0.4569], ["O", 0.2414, 0.8476, 0.4988], ["O", 0.6781, 0.1929, 0.9777], ["O", 0.2348, 0.3698, 0.5704], ["O", 0.5254, 0.513, 0.9155], ["Si", 0.3502, 0.7146, 0.6412], ["O", 0.7789, 0.3377, 0.7619], ["O", 0.6713, 0.5022, 0.5123], ["O", 0.6054, 0.1888, 0.8794], ["O", 0.9609, 0.2783, 0.4596], ["Al", 0.4038, 0.3973, 0.932], ["Si", 0.2012, 0.7971, 0.8639], ["O", 0.5472, 0.8576, 0.5143], ["O", 0.8943, 0.83, 0.8788], ["O", 0.9764, 0.0114, 0.9336], ["O", 0.8824, 0.713, 0.5895], ["Al", 0.2289, 0.2255, 0.8673], ["Al", 0.9218, 0.2213, 0.6535], ["O", 0.6751, 0.6173, 0.4439], ["O", 0.3587, 0.1492, 0.8792], ["O", 0.8948, 0.9588, 0.8044], ["Si", 0.4173, 0.9128, 0.7714], ["O", 0.2965, 0.6505, 0.6035], ["O", 0.8329, 0.1162, 0.6805], ["Al", 0.4732, 0.0901, 0.5566], ["O", 0.9436, 0.5562, 0.6547], ["O", 0.8101, 0.4253, 0.9677], ["Si", 0.1327, 0.8198, 0.5291], ["O", 0.8984, 0.098, 0.4986], ["O", 0.2493, 0.4495, 0.9357], ["Si", 0.1589, 0.5859, 0.501], ["O", 0.2703, 0.6116, 0.753], ["O", 0.3403, 0.8264, 0.8784], ["O", 0.271, 0.5571, 0.5281], ["O", 0.4818, 0.6756, 0.6523], ["O", 0.1288, 0.204, 0.5186], ["Si", 0.2594, 0.7375, 0.7256], ["O", 0.1746, 0.3785, 0.8561], ["O", 0.6268, 0.4999, 0.7435], ["Si", 0.8635, 0.2606, 0.7934], ["Al", 0.7891, 0.2763, 0.9549], ["O", 0.7836, 0.3264, 0.9027], ["Si", 0.5811, 0.0515, 0.7167], ["Al", 0.5248, 0.4661, 0.7059], ["O", 0.7813, 0.8768, 0.5287], ["O", 0.3408, 0.8639, 0.6372], ["O", 0.5665, 0.5597, 0.5791], ["Al", 0.9722, 0.4697, 0.6971], ["O", 0.3766, 0.4505, 0.7133], ["O", 0.9516, 0.7613, 0.9549], ["O", 0.3979, 0.4317, 0.6102], ["O", 0.2097, 0.0625, 0.6084], ["Al", 0.9297, 0.5897, 0.79], ["O", 0.4027, 0.3778, 0.8786], ["Al", 0.5639, 0.1691, 0.4764], ["Al", 0.4104, 0.7262, 0.8364], ["O", 0.0774, 0.681, 0.527], ["Si", 0.4822, 0.1522, 0.901], ["Si", 0.8047, 0.3476, 0.5785], ["O", 0.7809, 0.2371, 0.8315], ["O", 0.8382, 0.6645, 0.4984], ["O", 0.8824, 0.5348, 0.7387], ["Al", 0.131, 0.4019, 0.9056], ["Si", 0.6945, 0.2907, 0.8646], ["O", 0.1206, 0.8992, 0.8428], ["Si", 0.1945, 0.137, 0.6484], ["O", 0.0738, 0.5343, 0.7971], ["O", 0.6201, 0.0399, 0.5578], ["O", 0.8712, 0.1485, 0.7616], ["Al", 0.849, 0.4729, 0.9185], ["O", 0.1643, 0.846, 0.5737], ["Si", 0.5907, 0.4541, 0.5489], ["Si", 0.9438, 0.0127, 0.7637], ["O", 0.7449, 0.925, 0.9454], ["O", 0.4009, 0.9065, 0.4499], ["O", 0.621, 0.4059, 0.8514], ["Si", 0.3362, 0.3056, 0.6024], ["Al", 0.3147, 0.5198, 0.577], ["O", 0.5999, 0.4609, 0.6631], ["Al", 0.8374, 0.3024, 0.4913], ["Al", 0.6286, 0.6348, 0.9213], ["Al", 0.3787, 0.9104, 0.9225], ["O", 0.4163, 0.2076, 0.5815], ["O", 0.9077, 0.9434, 0.7237], ["O", 0.9968, 0.8709, 0.5202], ["O", 0.3133, 0.9732, 0.795], ["Al", 0.0499, 0.1392, 0.941], ["O", 0.3597, 0.8518, 0.727], ["O", 0.8419, 0.2634, 0.6136], ["O", 0.1083, 0.0849, 0.4457], ["O", 0.7671, 0.5904, 0.9082], ["O", 0.2371, 0.3823, 0.772], ["O", 0.0066, 0.5014, 0.9154], ["O", 0.6487, 0.8291, 0.5877], ["Al", 0.0497, 0.6543, 0.9318], ["O", 0.5173, 0.0045, 0.7579], ["O", 0.2571, 0.9679, 0.9433], ["O", 0.9354, 0.2345, 0.9622], ["O", 0.5063, 0.0089, 0.9116], ["O", 0.1473, 0.7822, 0.7499], ["O", 0.1232, 0.4719, 0.7107], ["O", 0.6251, 0.6547, 0.9756], ["O", 0.1614, 0.1528, 0.8305], ["O", 0.8425, 0.4545, 0.4652], ["Si", 0.857, 0.5907, 0.6193], ["O", 0.1194, 0.6317, 0.9791], ["Al", 0.1234, 0.3857, 0.8061], ["O", 0.8776, 0.3232, 0.5389], ["Al", 0.4091, 0.9265, 0.504], ["O", 0.1294, 0.2417, 0.9113], ["Al", 0.1749, 0.0239, 0.8055], ["O", 0.2472, 0.7085, 0.8279], ["O", 0.4856, 0.0361, 0.6822], ["Al", 0.2716, 0.9353, 0.5929], ["O", 0.1252, 0.1455, 0.9879], ["O", 0.4418, 0.5145, 0.4607], ["Si", 0.2496, 0.4685, 0.7341], ["O", 0.2861, 0.3416, 0.4819], ["O", 0.7323, 0.6499, 0.6367], ["O", 0.7034, 0.2441, 0.4777], ["O", 0.4156, 0.4021, 0.9852], ["O", 0.4588, 0.0889, 0.5031], ["O", 0.9833, 0.3213, 0.8031], ["O", 0.8297, 0.8932, 0.6498], ["Si", 0.815, 0.9724, 0.6884], ["Si", 0.6422, 0.902, 0.5466], ["O", 0.0628, 0.1806, 0.6556], ["O", 0.2746, 0.2567, 0.6423], ["O", 0.8338, 0.486, 0.5894], ["O", 0.6398, 0.1811, 0.7221], ["Al", 0.8788, 0.9517, 0.4961], ["Al", 0.6057, 0.8881, 0.9258], ["Si", 0.4232, 0.3907, 0.482], ["Al", 0.899, 0.7473, 0.5366], ["Si", 0.5023, 0.4731, 0.8675], ["Al", 0.9586, 0.8537, 0.8341], ["O", 0.3788, 0.9631, 0.5569], ["O", 0.469, 0.5889, 0.8437], ["O", 0.9891, 0.7255, 0.8054], ["O", 0.4657, 0.8041, 0.7973], ["Al", 0.7627, 0.7966, 0.618], ["O", 0.2628, 0.6975, 0.6803], ["Si", 0.7558, 0.5627, 0.4805], ["O", 0.7906, 0.538, 0.8035], ["Al", 0.1434, 0.6752, 0.7885], ["Si", 0.7559, 0.4836, 0.7604], ["O", 0.1348, 0.7236, 0.897]]}, "structure_after_r2scan": {"lattice_angstrom": [[11.355, 0.0, 0.0], [0.0, 11.355, 0.0], [0.0, 0.0, 33.613]], "sites_fractional": [["Ga", 0.9936, 0.9842, 0.4124], ["In", 0.2371, 0.2079, 0.4364], ["Ga", 0.0015, 0.4172, 0.4419], ["In", 0.2663, 0.7786, 0.4323], ["Ga", 0.4943, 0.9836, 0.4135], ["In", 0.7223, 0.2116, 0.4161], ["Ga", 0.5398, 0.5395, 0.4168], ["In", 0.7778, 0.7629, 0.4157], ["P", 0.1211, 0.3576, 0.3876], ["P", 0.3783, 0.1281, 0.3817], ["P", 0.1212, 0.8595, 0.3794], ["P", 0.3924, 0.6452, 0.382], ["P", 0.6214, 0.378, 0.3792], ["P", 0.8824, 0.1214, 0.3761], ["P", 0.6167, 0.862, 0.3765], ["P", 0.909, 0.6186, 0.3825], ["Ga", 0.0026, 0.2531, 0.3389], ["In", 0.2478, 0.9994, 0.3388], ["Ga", 0.9996, 0.744, 0.3373], ["In", 0.2516, 0.5028, 0.3442], ["Ga", 0.4976, 0.2543, 0.3389], ["In", 0.7461, 0.9958, 0.3357], ["Ga", 0.4986, 0.7471, 0.3348], ["In", 0.761, 0.5084, 0.3395], ["P", 0.1144, 0.125, 0.2956], ["P", 0.3856, 0.375, 0.2956], ["P", 0.1144, 0.625, 0.2956], ["P", 0.3856, 0.875, 0.2956], ["P", 0.6144, 0.125, 0.2956], ["P", 0.8856, 0.375, 0.2956], ["P", 0.6144, 0.625, 0.2956], ["P", 0.8856, 0.875, 0.2956], ["Ga", 0.0, 0.0, 0.2534], ["In", 0.25, 0.25, 0.2534], ["Ga", 0.0, 0.5, 0.2534], ["In", 0.25, 0.75, 0.2534], ["Ga", 0.5, 0.0, 0.2534], ["In", 0.75, 0.25, 0.2534], ["Ga", 0.5, 0.5, 0.2534], ["In", 0.75, 0.75, 0.2534], ["P", 0.1144, 0.375, 0.2111], ["P", 0.3856, 0.125, 0.2111], ["P", 0.1144, 0.875, 0.2111], ["P", 0.3856, 0.625, 0.2111], ["P", 0.6144, 0.375, 0.2111], ["P", 0.8856, 0.125, 0.2111], ["P", 0.6144, 0.875, 0.2111], ["P", 0.8856, 0.625, 0.2111], ["Ga", 0.0, 0.25, 0.1689], ["In", 0.25, 0.0, 0.1689], ["Ga", 0.0, 0.75, 0.1689], ["In", 0.25, 0.5, 0.1689], ["Ga", 0.5, 0.25, 0.1689], ["In", 0.75, 0.0, 0.1689], ["Ga", 0.5, 0.75, 0.1689], ["In", 0.75, 0.5, 0.1689], ["P", 0.1144, 0.125, 0.1267], ["P", 0.3856, 0.375, 0.1267], ["P", 0.1144, 0.625, 0.1267], ["P", 0.3856, 0.875, 0.1267], ["P", 0.6144, 0.125, 0.1267], ["P", 0.8856, 0.375, 0.1267], ["P", 0.6144, 0.625, 0.1267], ["P", 0.8856, 0.875, 0.1267], ["Ga", 0.0001, 0.996, 0.0859], ["In", 0.2532, 0.2495, 0.0824], ["Ga", 0.9974, 0.501, 0.0855], ["In", 0.2496, 0.7515, 0.0839], ["Ga", 0.4982, 0.0018, 0.0841], ["In", 0.7472, 0.2532, 0.085], ["Ga", 0.4942, 0.5025, 0.0843], ["In", 0.7475, 0.7566, 0.0851], ["P", 0.1104, 0.3806, 0.0421], ["P", 0.3918, 0.1238, 0.0378], ["P", 0.1128, 0.8774, 0.0413], ["P", 0.3782, 0.6249, 0.0394], ["P", 0.6086, 0.3772, 0.0438], ["P", 0.8766, 0.1126, 0.045], ["P", 0.6136, 0.8807, 0.0407], ["P", 0.8828, 0.6275, 0.0438], ["Ga", 0.0056, 0.2319, 0.01], ["In", 0.2376, 0.0119, 0.9986], ["Ga", 0.012, 0.7358, 0.0033], ["In", 0.241, 0.4992, 0.9953], ["Ga", 0.4999, 0.2606, 0.9955], ["In", 0.7308, 0.0213, 0.9962], ["Ga", 0.5075, 0.7419, 0.0012], ["In", 0.7202, 0.5294, 0.0064], ["O", 0.0885, 0.4513, 0.4899], ["O", 0.4501, 0.2278, 0.9386], ["O", 0.2401, 0.0437, 0.6852], ["Al", 0.0257, 0.1513, 0.4823], ["O", 0.8775, 0.9016, 0.4447], ["Al", 0.5651, 0.5575, 0.629], ["O", 0.6834, 0.9532, 0.7128], ["O", 0.4799, 0.3773, 0.526], ["O", 0.5673, 0.7521, 0.8951], ["Al", 0.8828, 0.884, 0.923], ["Al", 0.1977, 0.349, 0.5168], ["O", 0.8775, 0.3209, 0.6923], ["O", 0.4658, 0.8372, 0.9583], ["Al", 0.3494, 0.9427, 0.6796], ["O", 0.5002, 0.2801, 0.4538], ["Al", 0.7673, 0.2188, 0.7161], ["O", 0.0648, 0.043, 0.7671], ["O", 0.6719, 0.3286, 0.5676], ["O", 0.6121, 0.0696, 0.4378], ["O", 0.2, 0.6229, 0.4537], ["O", 0.2311, 0.8486, 0.4974], ["O", 0.6689, 0.1879, 0.9747], ["O", 0.226, 0.3482, 0.5697], ["O", 0.5017, 0.4972, 0.9121], ["Si", 0.331, 0.7023, 0.6383], ["O", 0.7603, 0.3282, 0.7599], ["O", 0.6756, 0.4806, 0.5099], ["O", 0.5909, 0.1764, 0.8792], ["O", 0.9472, 0.2672, 0.4581], ["Al", 0.3856, 0.3833, 0.9314], ["Si", 0.1842, 0.7962, 0.8608], ["O", 0.5314, 0.8529, 0.5127], ["O", 0.8772, 0.8318, 0.8759], ["O", 0.9624, 0.0112, 0.9305], ["O", 0.863, 0.7081, 0.5909], ["Al", 0.2379, 0.2405, 0.8647], ["Al", 0.9165, 0.2129, 0.6547], ["O", 0.6765, 0.6159, 0.4434], ["O", 0.3464, 0.1331, 0.8767], ["O", 0.8793, 0.9432, 0.7989], ["Si", 0.3982, 0.9025, 0.7702], ["O", 0.2739, 0.6379, 0.6006], ["O", 0.8149, 0.1112, 0.6777], ["Al", 0.4632, 0.0841, 0.556], ["O", 0.9272, 0.5529, 0.6558], ["O", 0.7969, 0.422, 0.9643], ["Si", 0.1251, 0.8073, 0.5277], ["O", 0.913, 0.0809, 0.5048], ["O", 0.2349, 0.4421, 0.9343], ["Si", 0.1671, 0.5736, 0.4961], ["O", 0.2549, 0.5998, 0.7509], ["O", 0.3238, 0.8186, 0.8762], ["O", 0.2665, 0.5172, 0.5258], ["O", 0.4634, 0.6618, 0.6469], ["O", 0.1525, 0.2102, 0.5009], ["Si", 0.241, 0.7244, 0.7237], ["O", 0.1586, 0.3864, 0.8543], ["O", 0.6098, 0.4915, 0.7433], ["Si", 0.8431, 0.2498, 0.7916], ["Al", 0.7801, 0.2718, 0.9525], ["O", 0.7668, 0.3208, 0.8997], ["Si", 0.5687, 0.0393, 0.7157], ["Al", 0.509, 0.4521, 0.7061], ["O", 0.7668, 0.8717, 0.5266], ["O", 0.3257, 0.8516, 0.6349], ["O", 0.5675, 0.5394, 0.5774], ["Al", 0.9553, 0.4629, 0.6974], ["O", 0.3599, 0.4405, 0.7107], ["O", 0.9404, 0.7593, 0.9523], ["O", 0.3861, 0.4227, 0.6095], ["O", 0.196, 0.0561, 0.6094], ["Al", 0.9152, 0.576, 0.7905], ["O", 0.3756, 0.3585, 0.8765], ["Al", 0.5656, 0.1602, 0.4775], ["Al", 0.3911, 0.7159, 0.8354], ["O", 0.0972, 0.6662, 0.5239], ["Si", 0.4676, 0.137, 0.9003], ["Si", 0.8133, 0.3404, 0.5772], ["O", 0.7578, 0.2264, 0.8289], ["O", 0.8317, 0.6539, 0.5011], ["O", 0.8643, 0.5261, 0.7383], ["Al", 0.115, 0.3987, 0.9038], ["Si", 0.6748, 0.2802, 0.8632], ["O", 0.1063, 0.903, 0.8405], ["Si", 0.1869, 0.1273, 0.6505], ["O", 0.0582, 0.5178, 0.7935], ["O", 0.609, 0.0322, 0.5566], ["O", 0.8505, 0.139, 0.759], ["Al", 0.8328, 0.4684, 0.9153], ["O", 0.1513, 0.8421, 0.5721], ["Si", 0.5956, 0.4345, 0.5476], ["Si", 0.9318, 0.0087, 0.7611], ["O", 0.7315, 0.9161, 0.9429], ["O", 0.3916, 0.9093, 0.4485], ["O", 0.5934, 0.3894, 0.8484], ["Si", 0.3272, 0.2934, 0.6031], ["Al", 0.2954, 0.5036, 0.5776], ["O", 0.5832, 0.4463, 0.6631], ["Al", 0.8314, 0.3113, 0.4908], ["Al", 0.6075, 0.6209, 0.9185], ["Al", 0.3654, 0.8972, 0.9215], ["O", 0.4123, 0.198, 0.5837], ["O", 0.9097, 0.9442, 0.7189], ["O", 0.9831, 0.8447, 0.5198], ["O", 0.2945, 0.9675, 0.7924], ["Al", 0.0421, 0.1369, 0.9373], ["O", 0.3427, 0.8379, 0.7258], ["O", 0.8583, 0.2545, 0.6106], ["O", 0.0958, 0.072, 0.4432], ["O", 0.744, 0.5787, 0.9028], ["O", 0.2215, 0.3687, 0.7691], ["O", 0.9903, 0.4992, 0.9131], ["O", 0.634, 0.8167, 0.5849], ["Al", 0.0369, 0.6515, 0.9293], ["O", 0.4966, 0.9945, 0.7553], ["O", 0.244, 0.9565, 0.942], ["O", 0.9288, 0.2349, 0.9584], ["O", 0.493, 0.9952, 0.9106], ["O", 0.1264, 0.7662, 0.747], ["O", 0.1078, 0.4625, 0.708], ["O", 0.6112, 0.6427, 0.9724], ["O", 0.1722, 0.1806, 0.8229], ["O", 0.8412, 0.4522, 0.4617], ["Si", 0.8409, 0.5841, 0.6203], ["O", 0.1118, 0.6307, 0.9755], ["Al", 0.1105, 0.3611, 0.8047], ["O", 0.8871, 0.3271, 0.537], ["Al", 0.3934, 0.9243, 0.5029], ["O", 0.1235, 0.2379, 0.9069], ["Al", 0.1661, 0.0375, 0.8046], ["O", 0.229, 0.7063, 0.8248], ["O", 0.4849, 0.0081, 0.6787], ["Al", 0.2576, 0.9304, 0.592], ["O", 0.1184, 0.1434, 0.9839], ["O", 0.4611, 0.5116, 0.462], ["Si", 0.2329, 0.457, 0.7323], ["O", 0.3012, 0.346, 0.4762], ["O", 0.7123, 0.6377, 0.6365], ["O", 0.7084, 0.2289, 0.4798], ["O", 0.4044, 0.3937, 0.9836], ["O", 0.4498, 0.0882, 0.5025], ["O", 0.9644, 0.3065, 0.8018], ["O", 0.8043, 0.8859, 0.6495], ["Si", 0.8035, 0.968, 0.6878], ["Si", 0.6272, 0.8949, 0.545], ["O", 0.0558, 0.1678, 0.6605], ["O", 0.2652, 0.2478, 0.6433], ["O", 0.8277, 0.4796, 0.5895], ["O", 0.6191, 0.1732, 0.7189], ["Al", 0.877, 0.941, 0.4959], ["Al", 0.5925, 0.874, 0.9243], ["Si", 0.4391, 0.383, 0.4791], ["Al", 0.8679, 0.7476, 0.5392], ["Si", 0.4754, 0.4571, 0.8648], ["Al", 0.9448, 0.8465, 0.8314], ["O", 0.3645, 0.9611, 0.556], ["O", 0.4388, 0.5725, 0.8411], ["O", 0.976, 0.7123, 0.8056], ["O", 0.4472, 0.795, 0.7963], ["Al", 0.7381, 0.7859, 0.6192], ["O", 0.2469, 0.6866, 0.678], ["Si", 0.7537, 0.5563, 0.4796], ["O", 0.7758, 0.5235, 0.8037], ["Al", 0.1262, 0.6604, 0.7868], ["Si", 0.7391, 0.4744, 0.7602], ["O", 0.1151, 0.7205, 0.8926]]}, "definitions": "The barrier for holes is the channel's valence edge less the insulator's, and that for electrons is the insulator's conduction edge less the channel's. By our own rule, the glass's valence edge passes over one filled level for every 20 anions, which in oxides usually puts it 0.2 to 0.7 eV under the highest, and with nitrogen can put it further. Its conduction edge passes over up to as many empty levels that are spread over fewer than ten atoms.", "run_times": ["r²SCAN and HSE06 on the channel's crystal in our DFT code (8 atoms): 85 s on 16 vCPUs (Intel Xeon).", "melt, quench and vibrations of the glass with PET-MAD, 6 runs (116 atoms): 2,317 to 2,415 s each on 4 vCPUs (AMD EPYC).", "r²SCAN relaxation of the glass in our DFT code, 6 runs (116 atoms): 118 to 211 s each on 16 vCPUs (AMD EPYC, Intel Xeon).", "levels of the glass in our DFT code, once with HSE06 and twice with dielectric-dependent PBE0, 6 runs (116 atoms): 167 to 314 s each on 16 vCPUs (AMD EPYC, Intel Xeon).", "melt and quench of the insulator on the channel with PET-MAD, 10 runs (254 atoms): 779 to 1,832 s each on 16 vCPUs (AMD EPYC, Intel Xeon).", "r²SCAN relaxation of the stack in our DFT code, 10 runs (254 atoms): 167 to 515 s each on 16 vCPUs (AMD EPYC, Intel Xeon)."]}